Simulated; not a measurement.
{"step": "H in the O vacancy + H on a nearby anion → the vacancy + H₂, in a cell of charge +2", "site": "a vacancy of O", "place": "1.0 Å into the β-Ga₂O₃ from interface 1, β-Ga₂O₃(-201) under amorphous SiO₂", "stack": "amorphous SiO₂ on β-Ga₂O₃(-201)", "series": ["the reactions of one O vacancy (at O145, a vacancy of O) in a stack of amorphous SiO₂ on β-Ga₂O₃(-201), by the reagent", "the step H in the O vacancy + H on a nearby anion → the vacancy + H₂, in a cell of charge +2, at the O vacancy of β-Ga₂O₃ in a stack of amorphous SiO₂ on β-Ga₂O₃(-201), by its depth at interface 1, β-Ga₂O₃(-201) under amorphous SiO₂"], "model": "The clean cell has 249 atoms and is 10.6 × 10.6 Å in the plane. It repeats 14 Å of β-Ga₂O₃ and 13 Å of amorphous SiO₂, with no vacuum. The periodic stack has 14 Å of β-Ga₂O₃(-201), at its own lattice, and 13 Å of amorphous SiO₂, with two abrupt interfaces and no hydrogen. The glass was melted and quenched between the crystal's faces, with springs to keep the crystal whole, on the learned potential NEP89, and then annealed on the learned potential PET-MAD, while a restraint kept the layers from polarising along the normal. This one was chosen from 8 that r²SCAN relaxed, by their energies, gaps, built-in fields and odd coordinations. r²SCAN aged it by keeping whichever of 210 local disturbances lowered it, and relaxed its atoms and its period. In r²SCAN its highest filled orbital is a tail state, mostly on one O atom. It is one model of many possible local structures. In HSE06 the clean stack has filled states on O up to 0.4 eV over the crystal's valence edge, which can take a hole from a defect.", "method": "Plane-wave PAW DFT in our DFT code, with waves that fade out about a cutoff of 510 eV and end at 561, the one k-point (¼, ¼, ¼) and 0.01 eV of Gaussian smearing. A model of springs sketched routes for this step, with its possible partners and the sides from which they meet. A learned potential followed those, and proposed 4 routes. The meta-GGA r²SCAN took a single point at each one's top, and relaxed the ends of the lowest 3, with all atoms free in a fixed lattice. It ran a climbing-image nudged elastic band of five inner images on 2 of them, and the one with about the lowest top is given, with a preference for the named bonds and for low ends. The screened hybrid HSE06 then relaxed that route's ends and band again. The values in the double range-separated hybrid HISS are single points on HSE06's structures. A charge's periodic images are removed by this study's own solution of Komsa and Pasquarello's model for layered dielectrics. A band edge is the bulk's in the same functional, lined up by the potential in its layer. Every functional's start, top and end were solved with a search for lower electronic states. This is one step at one site of one model, and another mechanism can be lower. The energies have no vibrations, tunnelling or temperature.", "known_errors": "Against 10 measured activation energies of H₂'s reaction with dangling bonds and of the H's loss, with zero-point terms, HSE06 was 0.35 eV off on average (16% of their size). That missed our marks, but beat predicting no change between like cases. The others' mean misses were: HISS 0.36 eV (17%), r²SCAN 0.39 eV (18%). At the Si and Ge of a channel, its barriers counted from H₂ in the gas were on average 0.33 eV too low (21%), and its energies to free an H atom 0.48 eV too high (18%). Some of the measured barriers count from H₂ dissolved in the oxide, which could move that first error by 0.1 eV (6%) either way. Those are all in Si, SiGe, SiC or SiO₂, and no other material's, passivant's or step's energy was checked. In 162 cases drawn at random, a wider search from another seed found a top over 0.1 eV lower in r²SCAN for 11, by up to 1.05 eV (65% of its barrier). In 124 cases, VASP's r²SCAN barrier on the same structures differed by 0.01 eV on average (0.9%).", "conventions": "The reaction energy is the end's less the start's. Each is this route's own local minimum, with the reactants or the products side by side, and their lowest form can lie well under it. Atoms keep their numbers in the clean stack, but for added ones and the site's own H, which follow those, and z runs across the layers. Each near atom is given in one periodic image, so a bond may cross the cell's edge. An IAO charge is an atom's charge in our DFT code's intrinsic atomic orbitals. This thin cell's gap is wider than the bulk's, so it can hold a carrier on atoms that it would leave in a thick layer.", "bonds_in_HSE06": {"broken": ["Ga57–H250", "Ga58–H250", "O121–H251"], "formed": ["Ga57–O245", "H250–H251"]}, "barrier_eV": {"HSE06": 2.45, "HISS": 2.66, "r²SCAN": 2.32}, "reverse_barrier_eV": {"HSE06": 0.1, "HISS": 0.16, "r²SCAN": 0.06}, "reaction_energy_eV": {"HSE06": 2.35, "HISS": 2.5, "r²SCAN": 2.26}, "agreement_of_the_functionals": {"spread_of_the_barrier": "0.34 eV, or 14% of HSE06's barrier", "all_give_the_reaction_energy_one_sign": true}, "paths": {"HSE06": {"distance_along_it_angstrom": [0.0, 0.58, 0.6, 1.61, 2.0, 3.06, 3.92], "uncorrected_energy_eV": [0.0, 0.03, 0.02, 0.42, 0.69, 2.44, 2.33], "lengths_angstrom": {"Ga48–H250": [2.49, 2.52, 2.52, 2.53, 2.56, 2.66, 2.97], "Ga57–O245": [3.27, 3.13, 3.13, 2.55, 2.38, 2.24, 2.24], "Ga57–H250": [1.72, 1.74, 1.74, 2.27, 2.57, 3.08, 2.86], "Ga58–H250": [1.82, 1.8, 1.79, 1.64, 1.61, 1.91, 2.3], "O121–H251": [0.96, 0.96, 0.96, 0.96, 0.97, 1.55, 2.17], "H250–H251": [3.03, 3.05, 3.05, 2.48, 2.07, 0.86, 0.76]}}, "r²SCAN": {"distance_along_it_angstrom": [0.0, 0.66, 1.32, 1.92, 2.72, 3.3, 4.09], "uncorrected_energy_eV": [0.0, 0.03, 0.19, 0.51, 1.32, 2.31, 2.24], "lengths_angstrom": {"Ga48–H250": [2.48, 2.5, 2.53, 2.52, 2.68, 2.67, 2.95], "Ga57–O245": [3.23, 3.1, 2.71, 2.36, 2.24, 2.21, 2.21], "Ga57–H250": [1.72, 1.74, 1.98, 2.51, 2.9, 3.07, 2.83], "Ga58–H250": [1.8, 1.8, 1.69, 1.61, 1.63, 1.92, 2.27], "O121–H251": [0.97, 0.97, 0.97, 0.97, 1.0, 1.6, 2.17], "H250–H251": [3.03, 3.01, 2.84, 2.27, 1.44, 0.85, 0.76]}}}, "hydrogen's_vibrations_in_r²SCAN": {"moving_atoms_with_all_others_held": ["H250", "H251"], "harmonic_modes_per_cm": {"start": [647, 671, 781, 1202, 1376, 3639], "top": ["104i", 432, 768, 1059, 1136, 2753], "end": [262, 334, 464, 530, 610, 4068]}, "zero_point_energy_to_add_eV": {"barrier": {"H": -0.134, "D": -0.095}, "reverse_barrier": {"H": -0.007, "D": -0.005}, "reaction_energy": {"H": -0.127, "D": -0.09}}}, "rates": {"about": "Estimates as (kT/h) exp(−barrier/kT), with any zero-point term above, and with no entropy or tunnelling. They are for atoms that already lie as at that end, so the supply of a reactant isn't in them. A barrier under 0.15 eV has none, nor has a path with no top between its ends, or an end that is held or that lies over a dip. The isotope ratio is from the harmonic partition functions of the modes above. An error of 0.1 eV is a factor of 18 at 125 °C, and of 6 at 400 °C.", "forward at 125 °C": {"log10_per_second": {"HSE06": -16.4, "HISS": -19.1, "r²SCAN": -14.8}, "spread_in_decades": 4.3, "rate_over_that_with_D_for_every_moving_H": 3.2}, "forward at 400 °C": {"log10_per_second": {"HSE06": -4.2, "HISS": -5.8, "r²SCAN": -3.2}, "spread_in_decades": 2.6, "rate_over_that_with_D_for_every_moving_H": 2.1}, "reverse at 125 °C": {"log10_per_second": {"HISS": 11.0}, "rate_over_that_with_D_for_every_moving_H": 1.8}, "reverse at 400 °C": {"log10_per_second": {"HISS": 12.0}, "rate_over_that_with_D_for_every_moving_H": 1.7}}, "electrons_in_HSE06": {"gap of β-Ga₂O₃, eV": 4.19, "start": {"iao_charges": {"H250": -0.18, "H251": 0.42, "Ga57": 1.1, "Ga58": 1.08, "Ga48": 1.13, "O121": -0.69}, "localised orbitals over the valence edge of β-Ga₂O₃": [{"eV": 4.83, "spin": "both", "filling": 0.0, "largest_shares": {"Ga57": 0.16, "H250": 0.07, "O144": 0.06, "O185": 0.04}}]}, "top": {"iao_charges": {"H250": -0.12, "H251": 0.23, "Ga57": 1.19, "Ga58": 1.1, "Ga48": 1.12, "O121": -0.76}, "localised orbitals over the valence edge of β-Ga₂O₃": [{"eV": 4.1, "spin": "both", "filling": 0.0, "largest_shares": {"Ga57": 0.17, "O144": 0.05, "O185": 0.05, "O245": 0.04}}]}, "end": {"iao_charges": {"H250": -0.02, "H251": 0.12, "Ga57": 1.19, "Ga58": 1.15, "Ga48": 1.12, "O121": -0.78}, "localised orbitals over the valence edge of β-Ga₂O₃": [{"eV": 4.03, "spin": "both", "filling": 0.0, "largest_shares": {"Ga57": 0.19, "O185": 0.06, "O144": 0.05, "O245": 0.05}}]}}, "ends_in_HSE06": {"start": [{"atom": "H250", "bonds_angstrom": {"Ga57": 1.72, "Ga58": 1.816}, "bond_angles_degrees": [104.6]}, {"atom": "H251", "bonds_angstrom": {"O121": 0.964}}, {"atom": "Ga57", "bonds_angstrom": {"H250": 1.72, "O132": 1.793, "O144": 1.84, "O185": 1.918}, "bond_angles_degrees": [85.2, 86.8, 102.9, 107.1, 119.9, 156.7]}, {"atom": "Ga58", "bonds_angstrom": {"O203": 1.788, "H250": 1.816, "O138": 1.833, "O149": 1.935, "O185": 2.07}}, {"atom": "Ga48", "bonds_angstrom": {"O112": 1.882, "O103": 1.895, "O110": 1.903, "O125": 1.915, "O121": 2.087}}, {"atom": "O121", "bonds_angstrom": {"H251": 0.964, "Ga55": 2.044, "Ga49": 2.057, "Ga48": 2.087}, "bond_angles_degrees": [93.8, 94.1, 103.7, 114.6, 121.3, 124.0]}], "end": [{"atom": "H250", "bonds_angstrom": {"H251": 0.763}}, {"atom": "H251", "bonds_angstrom": {"H250": 0.763}}, {"atom": "Ga57", "bonds_angstrom": {"O132": 1.793, "O144": 1.831, "O185": 1.908, "O245": 2.241}, "bond_angles_degrees": [83.1, 86.0, 105.9, 116.3, 129.8, 143.0]}, {"atom": "Ga58", "bonds_angstrom": {"O203": 1.778, "O138": 1.821, "O149": 1.884, "O185": 2.016}, "bond_angles_degrees": [80.6, 93.3, 94.8, 102.5, 131.4, 165.8]}, {"atom": "Ga48", "bonds_angstrom": {"O112": 1.891, "O103": 1.931, "O110": 1.934, "O121": 1.937, "O125": 1.939}}, {"atom": "O121", "bonds_angstrom": {"Ga49": 1.908, "Ga55": 1.914, "Ga48": 1.937}, "bond_angles_degrees": [96.1, 97.0, 107.6]}]}, "near_atoms_in_HSE06_angstrom": {"start": {"H251": [-1.37, 0.47, 0.06], "H250": [1.51, -0.37, -0.3], "O121": [-1.33, 0.42, -0.9], "Ga48": [0.33, 0.96, -2.03], "Ga58": [1.17, -2.09, 0.16], "O149": [-0.62, -2.3, -0.56], "Ga49": [-1.62, -1.36, -1.88], "O125": [0.71, 2.48, -0.93], "O110": [-0.07, -0.73, -2.8], "O203": [0.52, -2.39, 1.8], "O196": [-0.39, -0.27, 3.21], "Ga55": [-2.59, 1.72, -1.87], "O185": [3.08, -1.84, 0.91], "Si171": [0.55, -1.61, 3.18], "O103": [2.04, 1.29, -2.78], "O112": [-0.93, 2.02, -2.95], "O247": [-3.39, -0.26, 1.31], "O138": [2.09, -3.18, -1.0], "Ga57": [3.21, -0.18, -0.05], "O136": [-2.07, 3.23, -0.74], "O144": [3.46, 1.62, -0.27], "O128": [-3.55, -1.76, -0.79], "O120": [-2.91, -0.18, -2.88], "Ga59": [-1.21, -3.92, 0.04], "Ga47": [2.44, 2.83, -1.62], "Ga54": [-0.47, 3.83, -1.58], "O135": [-4.18, 1.12, -0.99], "O132": [4.37, -1.02, -1.13], "Si152": [4.14, -3.11, 0.79], "Ga39": [-0.67, 1.93, -4.81], "O245": [5.28, 1.32, 1.98], "Ga56": [5.11, 2.32, -0.68], "O246": [-5.11, -2.4, 1.39]}, "top, those over 0.1 Å from the start": {"H251": [0.0, 0.0, 0.0], "H250": [0.79, -0.18, 0.28], "O121": [-1.17, 0.41, -0.93], "Ga49": [-1.5, -1.26, -1.86], "O110": [0.03, -0.72, -2.86], "O203": [0.57, -2.54, 1.86], "O196": [-0.48, -0.41, 3.2], "Ga55": [-2.45, 1.69, -1.74], "O185": [3.04, -1.65, 0.91], "Si171": [0.5, -1.71, 3.22], "O112": [-0.88, 2.12, -2.96], "O247": [-3.56, -0.27, 1.29], "O138": [2.15, -3.1, -0.91], "Ga57": [3.87, -0.03, 0.37], "O144": [3.57, 1.66, -0.28], "O132": [4.52, -0.95, -1.03], "Si152": [4.02, -3.07, 0.76], "O245": [4.99, 1.07, 1.97], "Ga56": [5.18, 2.41, -0.83], "O246": [-5.21, -2.38, 1.38]}, "end, those over 0.1 Å from the start": {"H251": [0.34, 0.05, 0.45], "H250": [1.05, 0.06, 0.7], "O121": [-1.25, 0.45, -0.97], "Ga58": [1.18, -2.19, 0.28], "O149": [-0.54, -2.27, -0.48], "Ga49": [-1.51, -1.23, -1.84], "O110": [0.02, -0.71, -2.84], "O203": [0.6, -2.58, 1.91], "O196": [-0.47, -0.42, 3.21], "Ga55": [-2.48, 1.7, -1.74], "O185": [3.03, -1.66, 0.88], "Si171": [0.52, -1.73, 3.25], "O112": [-0.87, 2.16, -2.96], "O247": [-3.56, -0.27, 1.28], "O138": [2.17, -3.16, -0.91], "Ga57": [3.89, -0.04, 0.36], "O144": [3.56, 1.65, -0.27], "O132": [4.52, -0.97, -1.04], "Si152": [4.04, -3.08, 0.74], "O245": [4.99, 1.06, 1.97], "Ga56": [5.16, 2.41, -0.83], "O246": [-5.21, -2.36, 1.37]}}, "other_routes_in_r²SCAN": ["Its top lies 0.24 eV over the given one's."], "run_times": ["r²SCAN relaxation in our DFT code (249 atoms): 51 s on 16 vCPUs (AMD EPYC).", "r²SCAN single point with a search for lower states in our DFT code, 4 runs (249 to 250 atoms): 101 to 294 s each on 16 vCPUs (AMD EPYC, AMD EPYC 9755, AMD EPYC 9R45).", "sketches of the reaction's routes from a model of springs: 3 s on 2 vCPUs (Intel Xeon).", "searches for saddles and their ends with a learned potential, and not DFT (250 atoms): 38 s on one shared H100.", "r²SCAN single point in our DFT code, 4 runs (250 atoms): 62 to 121 s each on 16 vCPUs (AMD EPYC 9755, Intel Xeon).", "r²SCAN relaxation of a reaction's end in our DFT code, 6 runs (250 atoms): 82 to 280 s each on 16 vCPUs (AMD EPYC, Intel Xeon).", "r²SCAN elastic band in our DFT code, 2 runs (250 atoms): 1,089 to 1,411 s each on 16 vCPUs (Intel Xeon).", "HSE06 relaxation in our DFT code (249 atoms): 293 s on 16 vCPUs (AMD EPYC).", "HSE06 single point with a search for lower states in our DFT code (249 atoms): 37 s on one H200.", "HSE06 relaxation of a reaction's end in our DFT code, 2 runs (250 atoms): 521 to 535 s each on 16 vCPUs (Intel Xeon).", "HSE06 elastic band in our DFT code (250 atoms): 4,349 s on 32 vCPUs (AMD EPYC 9755).", "HSE06 single point with a search for lower states in our DFT code, 3 runs (250 atoms): 989 to 1,120 s each on 32 vCPUs (AMD EPYC 9755).", "HISS single point with a search for lower states in our DFT code, 3 runs (250 atoms): 1,260 to 2,170 s each on 32 vCPUs (AMD EPYC, Intel Xeon).", "HISS single point with a search for lower states in our DFT code (249 atoms): 61 s on one H100.", "r²SCAN displacements of hydrogen in our DFT code, 3 runs (250 atoms): 453 to 1,277 s each on 16 vCPUs (Intel Xeon)."]}